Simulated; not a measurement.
{"series": "A molecule breaks one of a surface atom's bonds (the etchant: H₂O₂; the proton's relay: none; the surface: Si(110), with one H on each top Si atom; the site: 1; the atom's end groups at first: (OH); the kind of bond: one to the solid; the earlier steps' gas: H₂O)", "what_changes": "the number of earlier steps on that atom, and where an atom has unlike bonds the one that breaks", "about": "These values are gathered from the members' own records, and the series may have further members that aren't given here. A pair of members is compared in the methods that have both. The methods disagree on it if two put it in opposite orders, each by more than any stated margin, and it's otherwise too close to tell if one is within that margin. Signs are counted likewise. A percentage is null where the mean size is within the margin. Agreement between methods doesn't show that they're right.", "quantities": [{"quantity": "the reaction energy, in eV", "methods_and_checks": [{"for": ["0, (*Si)(*SiH)₂Si(OH), bond to *Si (a back bond)", "0, (*Si)(*SiH)₂Si(OH), bond to *SiH (a chain bond)", "1, (*Si)(*SiH)Si(OH)₂, bond to *SiH (a chain bond)"], "about": "Plane-wave PAW DFT on slabs in VASP 6.6.1, with no zero-point terms. A learned potential proposed the structures, r²SCAN+rVV10 converged them, and any other method is a single point on those. Where 17 saddles from the same search were set against experiments, mostly for small molecules on silicon and metals, r²SCAN+rVV10's energy from the gas was off by 0.38 eV on average (70% of their mean size), and too low in 16. Against seven measured activation energies of eliminations from silanes, halodisilanes and germanes in the gas, r²SCAN+rVV10 with zero-point terms was off by 0.18 eV on average (8%), and missed our mark on the changes between like reactions (0.28 eV off, or about 100% of their mean size). On those molecules ωB97M-V (7%) and CCSD(T) (5%) met our marks. The highest step of one atom's removal didn't predict the measured activation energies of eight whole etches of Si and SiO₂, and missed our mark. Three of those, all by halogens or their atoms, had a stage for which no path to a stable product was found, and the other five were off by 0.8 eV on average (about 80%). These checks, and any counts of repeated searches, are from calculations in our DFT code, another code. The quickest 26 of 28 steps that were searched afresh in both codes had the same sort of outcome, though in one a search found only a part of the path. Their r²SCAN+rVV10 barriers and other energies differed by a mean 0.018 eV (under 2%), and by at most 0.05 eV but for two reaction energies (0.13 and 0.28 eV), whose searches probably found different products. The other 2 weren't compared. RPBE has no dispersion term, so can put a state that dispersion binds, as it does a large adsorbed molecule, far too high. The methods' agreement is therefore also counted without it."}, {"for": ["2, (*Si)Si(OH)₃, bond to *Si (a back bond)"], "about": "Plane-wave PAW DFT on slabs in VASP 6.6.1, with no zero-point terms. A learned potential proposed the structures, r²SCAN+rVV10 converged them, and any other method is a single point on those. Where 17 saddles from the same search were set against experiments, mostly for small molecules on silicon and metals, r²SCAN+rVV10's energy from the gas was off by 0.38 eV on average (70% of their mean size), and too low in 16. Against seven measured activation energies of eliminations from silanes, halodisilanes and germanes in the gas, r²SCAN+rVV10 with zero-point terms was off by 0.18 eV on average (8%), and missed our mark on the changes between like reactions (0.28 eV off, or about 100% of their mean size). On those molecules ωB97M-V (7%) and CCSD(T) (5%) met our marks. The highest step of one atom's removal didn't predict the measured activation energies of eight whole etches of Si and SiO₂, and missed our mark. Three of those, all by halogens or their atoms, had a stage for which no path to a stable product was found, and the other five were off by 0.8 eV on average (about 80%). These checks, and any counts of repeated searches, are from calculations in our DFT code, another code. The quickest 26 of 28 steps that were searched afresh in both codes had the same sort of outcome, though in one a search found only a part of the path. Their r²SCAN+rVV10 barriers and other energies differed by a mean 0.018 eV (under 2%), and by at most 0.05 eV but for two reaction energies (0.13 and 0.28 eV), whose searches probably found different products. The other 2 weren't compared. RPBE has no dispersion term, so can put a state that dispersion binds, as it does a large adsorbed molecule, far too high. The methods' agreement is therefore also counted without it. A value “on a cluster” is a hybrid's on the slab, corrected to the named method on a cluster that is cut from it, and so isn't independent of that hybrid's."}], "members": [{"member": "0, (*Si)(*SiH)₂Si(OH), bond to *Si (a back bond)", "note": "Its own record lists a doubt. A search for the etchant's first reaction there has a record of its own.", "r²SCAN+rVV10": -4.81, "HSE06-D3(BJ)": -4.55, "rev-vdW-DF2": -4.48, "RPBE": -3.87}, {"member": "0, (*Si)(*SiH)₂Si(OH), bond to *SiH (a chain bond)", "note": "Its own record lists a doubt. A search for the etchant's first reaction there has a record of its own.", "r²SCAN+rVV10": -4.2, "HSE06-D3(BJ)": -4.0, "rev-vdW-DF2": -3.84, "RPBE": -2.97}, {"member": "1, (*Si)(*SiH)Si(OH)₂, bond to *SiH (a chain bond)", "note": "Its own record lists a doubt. A search for the etchant's first reaction there has a record of its own. Earlier steps pressed their atoms into a tight place, and the value includes the relief of any strain there. It's to the lowest product found. The first search's product gives -4.67 eV in r²SCAN+rVV10.", "r²SCAN+rVV10": -4.85, "HSE06-D3(BJ)": -4.66, "rev-vdW-DF2": -4.48, "RPBE": -3.58}, {"member": "2, (*Si)Si(OH)₃, bond to *Si (a back bond)", "note": "Its own record lists a doubt. Earlier steps left its group in a pit, and the value includes the relief of any strain there.", "r²SCAN+rVV10": -6.64, "CCSD(T) on a cluster": -6.64, "HSE06-D3(BJ)": -6.32, "rev-vdW-DF2": -6.24, "RPBE": -7.02, "ωB97M-V on a cluster": -6.63}], "agreement": {"margin": 0.03, "all methods but RPBE and CCSD(T) on a cluster and ωB97M-V on a cluster": {"on_each_member's_sign": {"agree": 4, "disagree": 0}, "on_each_pair's_order": {"agree": 5, "disagree": 0, "too_close_to_tell": 1}}, "all methods": {"on_each_member's_sign": {"agree": 4, "disagree": 0}, "on_each_pair's_order": {"agree": 5, "disagree": 1}}, "HSE06-D3(BJ) against r²SCAN+rVV10": {"on_each_member's_sign": {"agree": 4, "disagree": 0}, "on_each_pair's_order": {"agree": 6, "disagree": 0}, "mean_difference": 0.242, "mean_absolute_difference_as_percent_of_the_mean_size": 4.7, "mean_absolute_difference_in_changes_between_members_as_percent_of_their_mean_size": 6.1}, "rev-vdW-DF2 against r²SCAN+rVV10": {"on_each_member's_sign": {"agree": 4, "disagree": 0}, "on_each_pair's_order": {"agree": 5, "disagree": 0, "too_close_to_tell": 1}, "mean_difference": 0.365, "mean_absolute_difference_as_percent_of_the_mean_size": 7.1, "mean_absolute_difference_in_changes_between_members_as_percent_of_their_mean_size": 3.0}, "RPBE against r²SCAN+rVV10": {"on_each_member's_sign": {"agree": 4, "disagree": 0}, "on_each_pair's_order": {"agree": 5, "disagree": 1}, "mean_difference": 0.765, "mean_absolute_difference_as_percent_of_the_mean_size": 18.6, "mean_absolute_difference_in_changes_between_members_as_percent_of_their_mean_size": 71.2}}}]}